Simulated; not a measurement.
{"formula": "TiNbSi2As2", "space_group": "P4mm", "property": "electric field gradients and quadrupole couplings", "method": {"name": "r²SCAN", "program": "dft", "known_error": "In our tests on 74 crystals, 83 quadrupole couplings of various elements lay typically 10% from the measured ones, and within 25% four times in five, though small ones can be far off."}, "notes": ["The gradients are for atoms at rest. Vzz is the tensor's principal value of largest size. A coupling is the size of eQVzz/h, for the isotope's tabulated quadrupole moment Q (Stone, IAEA, INDC(NDS)-0833, 2021). A site's number counts its element's sites in the structure's order."], "caution": "Some of these results are doubtful; see the notes after them.", "values": {"sites": {"Ti": {"Vzz_1e21_V_per_m2": -1.41, "asymmetry": 0.0, "isotope": "49Ti", "quadrupole_coupling_size_MHz": 8.45, "highest_NQR_line_MHz": 1.81}, "Nb": {"Vzz_1e21_V_per_m2": -3.19, "asymmetry": 0.0, "isotope": "93Nb", "quadrupole_coupling_size_MHz": 24.7, "highest_NQR_line_MHz": 4.11}, "Si": {"Vzz_1e21_V_per_m2": -4.07, "asymmetry": 0.12}, "As1": {"Vzz_1e21_V_per_m2": -0.83, "asymmetry": 0.0, "Vzz_axis": "along c (towards a neighbouring Ti)", "isotope": "75As", "quadrupole_coupling_size_MHz": 6.27, "highest_NQR_line_MHz": 3.14}, "As2": {"Vzz_1e21_V_per_m2": 8.15, "asymmetry": 0.0, "Vzz_axis": "along c (towards a neighbouring Nb)", "isotope": "75As", "quadrupole_coupling_size_MHz": 61.3, "highest_NQR_line_MHz": 30.6}}}, "structure": {"cell": {"a": 3.483, "c": 7.88}, "sites": [["Ti", "1a", 0, 0, 0], ["Nb", "1b", 0.5, 0.5, 0.485], ["Si", "2c", 0.5, 0, 0.7444], ["As", "1a", 0, 0, 0.3481], ["As", "1b", 0.5, 0.5, 0.1229]], "relaxed_in": "r²SCAN", "starting_structure": "a calculated one from the Open Quantum Materials Database"}, "ground_state": {"method": "r²SCAN", "program": "dft", "energy_above_hull_meV_per_atom": 16, "magnetic_order": "none"}, "notes_on_the_results": {"notes": ["By Löwdin's projections, As1's p orbital along the axis of Vzz holds 1.19 electrons, and the two across it 1.15 each on average; As2's p orbital along the axis of Vzz holds 1.14 electrons, and the two across it 1.23 each on average. These counts move charge from anions to cations, so they compare only between sites with like neighbours, and to about 0.03 electron. In our tests an imbalance of under 0.2 electron followed the gradient poorly.", "At Ti, Nb and Si, a coarser mesh of k-points may change the gradient by up to a quarter, or by 0.04 × 10²¹ V/m² where it is small."]}, "run_times": {"this_property": ["r²SCAN single point with electric field gradients (6 atoms, 4,046 k-points): 15 s on 16 vCPUs (AMD EPYC).", "r²SCAN single point with electric field gradients (6 atoms, 1,960 k-points): 28 s on 4 vCPUs (AMD EPYC).", "r²SCAN single point (6 atoms, 968 k-points): 20 s on 4 vCPUs (AMD EPYC).", "Together these used 7.2 vCPU-minutes."]}}